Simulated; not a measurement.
{"material": "amorphous Si₃₈H₂₉C₂₁N₁₂ at 2.510 g/cm³", "nominal_atomic_percent": {"C": 21.0, "H": 29.0, "N": 12.0, "Si": 38.0}, "how_its_cells_were_made": "Learned potentials (NEPs) cooled 6 melts of about 125 atoms (starting temperature 3600 to 4000 K) at 8.2 to 35 K/ps, at the stated density. Of several coolings of each, the amorphous one of lowest energy was annealed by the learned potential PET-MAD. The amorphous ones were 6 from the NEP fitted to PBEsol. VASP, in r²SCAN+rVV10 without spin, then relaxed each glass's atoms at 0 K. Springs hindered gas molecules from forming while it was hot. The density is an input. So fast a quench leaves far more dangling bonds than a real film has, and the composition may really crystallise or unmix.", "cell": "Number 1 of 6. One cell's values scatter about the glass's.", "atoms_in_the_cell": {"C": 27, "H": 37, "N": 15, "Si": 48}, "structure": {"method": "A learned potential's quench, last relaxed in r²SCAN+rVV10 by our DFT code.", "cubic_cell_side_angstrom": 10.83, "positions_angstrom": {"C": [[6.59, 6.32, 6.12], [9.64, 6.82, 6.3], [3.55, 4.47, 0.19], [6.64, 7.35, 9.17], [8.21, 5.29, 2.37], [0.17, 2.05, 4.31], [5.82, 3.29, 5.41], [8.16, 8.03, 3.9], [2.16, 9.39, 8.36], [2.28, 5.2, 8.51], [4.18, 7.54, 7.43], [5.41, 3.5, 2.54], [3.7, 7.54, 10.47], [10.62, 2.99, 7.53], [8.17, 2.28, 3.4], [2.62, 2.48, 1.84], [1.07, 9.33, 0.67], [2.75, 5.22, 3.2], [1.41, 6.56, 0.88], [5.53, 6.2, 3.62], [3.71, 5.08, 6.08], [10.7, 4.11, 2.29], [8.07, 4.77, 8.0], [8.9, 4.17, 5.18], [8.05, 1.85, 6.74], [2.91, 9.61, 5.71], [3.2, 8.34, 2.77]], "H": [[3.71, 7.24, 4.97], [8.33, 2.5, 9.27], [5.71, 9.68, 2.45], [8.46, 10.23, 7.64], [10.18, 7.8, 10.05], [9.04, 3.93, 0.05], [7.65, 9.9, 1.8], [0.89, 8.9, 4.2], [4.51, 1.25, 6.27], [5.67, 1.11, 10.3], [8.99, 1.37, 6.43], [7.79, 8.71, 6.46], [7.02, 4.46, 8.03], [2.78, 0.08, 10.3], [8.07, 0.82, 10.68], [3.44, 1.96, 9.97], [6.94, 8.37, 8.91], [9.46, 2.17, 10.43], [4.77, 9.61, 9.13], [3.8, 10.82, 1.3], [6.37, 0.95, 1.71], [7.0, 0.06, 4.17], [10.5, 5.11, 9.15], [6.7, 9.79, 10.35], [6.2, 10.54, 6.91], [6.07, 8.29, 0.95], [0.46, 7.11, 8.46], [5.96, 3.28, 10.29], [4.02, 0.43, 8.01], [10.2, 0.32, 6.98], [8.93, 0.29, 5.02], [7.49, 2.88, 0.86], [8.45, 6.02, 10.6], [0.27, 9.44, 6.45], [9.81, 9.49, 5.46], [9.73, 8.87, 8.17], [5.91, 2.08, 8.04]], "N": [[0.45, 0.64, 9.3], [0.93, 4.66, 5.43], [4.62, 0.85, 3.65], [1.57, 7.16, 6.15], [5.59, 8.93, 4.93], [5.14, 5.09, 8.63], [0.32, 1.3, 1.28], [1.06, 3.16, 10.15], [5.94, 5.7, 0.6], [3.0, 2.68, 4.64], [1.95, 0.14, 3.29], [10.8, 6.53, 3.62], [1.77, 1.08, 6.61], [9.49, 7.97, 1.67], [9.93, 10.43, 2.89]], "Si": [[0.29, 6.31, 5.32], [3.83, 4.27, 7.79], [9.49, 0.99, 3.86], [10.77, 7.69, 0.56], [2.64, 2.89, 10.8], [5.7, 10.29, 3.78], [5.7, 6.57, 7.8], [4.73, 2.54, 4.11], [6.83, 2.31, 2.06], [8.73, 9.23, 2.53], [5.61, 7.29, 10.79], [8.31, 5.54, 6.31], [0.02, 1.82, 10.5], [10.56, 3.44, 5.64], [3.78, 6.78, 3.41], [2.52, 8.11, 1.11], [1.52, 10.23, 9.88], [2.29, 9.35, 3.96], [3.74, 8.57, 8.92], [0.54, 10.59, 1.96], [9.89, 7.39, 8.09], [8.9, 8.36, 5.56], [4.26, 8.46, 5.86], [9.56, 5.0, 0.94], [0.34, 1.21, 7.64], [6.53, 7.49, 4.56], [3.34, 0.85, 2.41], [2.77, 6.33, 7.04], [6.35, 5.23, 2.26], [2.63, 5.93, 10.38], [3.68, 4.01, 2.0], [2.54, 4.36, 4.86], [1.0, 5.6, 2.48], [9.08, 3.98, 3.3], [7.62, 2.79, 5.19], [5.01, 2.48, 6.93], [1.53, 8.78, 6.72], [2.9, 10.75, 7.2], [7.34, 0.36, 7.63], [6.88, 0.36, 9.92], [8.77, 3.07, 7.99], [8.2, 6.27, 9.17], [1.77, 1.42, 4.87], [0.78, 2.58, 2.4], [5.25, 4.57, 10.32], [9.18, 6.81, 2.91], [5.41, 5.15, 5.27], [0.73, 4.15, 8.74]]}}, "density": {"method": "It's an input.", "g_per_cm3": 2.51}, "pressure": {"method": "The static pressure at that density, in r²SCAN+rVV10 by our DFT code.", "known_error": "It was within 1.5 GPa of VASP's in 19 films. It depends on the quench, and isn't a prediction of a deposited film's stress.", "gpa": 1.8}, "thermal_conductivity": {"method": "Calculated by the harmonic theory of Allen and Feldman, in r²SCAN+rVV10 without spin, by our plane-wave PAW DFT code. That relaxed the cell's atoms again at its volume, to 0.003 eV/Å, and found its force constants by perturbation theory, at 500 eV and the k-point (¼, ¼, ¼). They were interpolated to 4×4×4 wavevectors, with the long-ranged forces of the Born charges. A mode's diffusivity sums its couplings to the others by the heat flux, and we gave that sum's delta function a Gaussian's standard deviation of 1.8 meV, which is four spacings of the lower half of the modes. The modes have Bose–Einstein statistics, and the structure is frozen at every temperature. Anharmonicity, the long free paths of sound waves, any electrons' heat and a film's interfaces are left out.", "known_error": "It failed its check, and can read far too low. For 17 films of silicon nitride, silicon and carbon at room temperature, it gave a median 0.7 of the measured value, and 0.4 to 1.0 for eight in ten. It told them apart no better than one constant does. Hydrogenated silicon came out at a third of the measured value, and a bulk diamond-like carbon at under a tenth. Three carbon films read 0.8 to 1.5 at room temperature, and 0.4 to 0.9 at 100 K.", "cautions": ["Some of these results are doubtful; see the notes after them."], "at_300_k_w_per_m_k": 0.992, "along_x_y_and_z_at_300_k_w_per_m_k": [0.976, 0.966, 1.03], "by_temperature_w_per_m_k": {"100 K": 0.381, "150 K": 0.601, "200 K": 0.768, "250 K": 0.895, "300 K": 0.992, "400 K": 1.12, "500 K": 1.2, "600 K": 1.26}, "notes_on_the_results": {"cautions": ["In this cell, halving or doubling the Gaussian changes the value at 100 K by 13%."]}}, "dielectric_response": {"method": "Perturbation theory in r²SCAN+rVV10 by our DFT code, on a shifted 2×2×2 mesh, with the ions' part from the harmonic modes at Γ. One soft mode can dominate that part in a cell.", "known_error": "These weren't checked against measurements, and defect levels in a quenched cell's gap can inflate them. In 16 cells the electronic constant was a median 7% above that of a method in VASP, and the static one 11%.", "electronic_dielectric_constant": 5.55, "static_dielectric_constant": 9.1, "mean_born_charges_e": {"C": -2.47, "H": -0.46, "N": -2.75, "Si": 2.61}}, "run_times": ["r²SCAN+rVV10 relaxation, perturbation theory with a field and Allen–Feldman sums in our DFT code (127 atoms): 835 s on 16 vCPUs (AMD EPYC)."]}